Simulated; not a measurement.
{"material": "amorphous Ge₁₃Se₇₃Te₁₄", "family": "selector and phase-change alloys", "design": {"base": "Se", "second": "Te", "second_percent": 14, "third": "Ge", "third_percent": 13, "fourth": null, "fourth_percent": 0}, "nominal_atomic_percent": {"Ge": 13.0, "Se": 73.0, "Te": 14.0}, "method": "One cell of this glass, which learned potentials quenched from the melt and DFT then relaxed. One cell's values scatter about the glass's. The melts were cooled under a load, which was chosen to bring six trial glasses near their measured densities. So fast a quench leaves more disorder than a real glass has, and the composition may really crystallise or unmix. The cells were relaxed in r²SCAN+rVV10 at one k-point, without spin, first by VASP and then more tightly by our DFT code, which moved this cell's atoms by up to 1.29 Å. The density, the neighbours, the spectrum and HSE06's levels are our DFT code's, of the cells as it left them. The moduli, the formation energy and any dielectric constant are VASP's, of the cells as VASP had left them. A cell counts as relaxed if no force is over 0.15 eV/Å. A learned potential proposes how the ions follow a strain or a field, and directions in which it slides are pinned. That can leave one cell's modulus a fifth too high. The moduli are Voigt's averages, an upper bound. Neighbours are counted within 0.4 Å of the sum of their covalent radii but not across four-membered rings, and their means are over the atoms. The mean bond length averages each kind of bond's median. The formation energy is from the elements' crystals and molecules, whose runs had their own cutoff and k-meshes, with no correction. The electrons' responses are plain r²SCAN's. The spectrum is our DFT code's, of independent electrons on a 2×2×2 mesh, with the empty bands raised by HSE06's shift. Tauc's line is fitted where α is 100,000 to 400,000 per cm. The index is at 1550 nm, from that spectrum alone. The index leaves out the defects' absorption, below the Tauc gap or under 0.25 eV in r²SCAN. From that cut up to the foot of the range of Tauc's fit, or to 0.2 eV above the cut if that is higher, ε₂ is capped by a curve of Tauc's form, (1 − cut/E)², which is scaled to meet the spectrum there, so that ε₂ falls to zero with no step. That shape is a choice. The cut, and the share of ε₂ that the cap keeps, are the whole glass's. A nearly gapless cell's index can be a fifth from the others'. In plain r²SCAN this cell's gap is 1.03 eV at Γ, but 0.97 eV on the spectrum's mesh, so a gap at Γ overstates its band gap.", "check_against_measurements": {"summary": "Against measurements on chalcogenide films and glasses, this method's mean error, and its root-mean-square error in a change, were: density 3% low and 4% (32 cases, and 1 with no value); Young's modulus 14% low and 20% (32 cases); index 7% high and 11% (18 cases); dielectric constant κ 4% high and 24% (8 cases, and 2 with no value); Tauc gap 22% low and 29% (27 cases). Over amorphous materials of all sorts, they were 1% high and 2% for 50 bond lengths, and 1% high and 13% for 53 coordination numbers. Between like materials the Tauc gap did no better than predicting no change. There were too few cases to judge dielectric constant κ. No formation energy or thermal conductivity was compared. The check didn't have the cap on the spectrum, or our DFT code's relaxation, spectra and levels, so the errors with those are untested.", "properties": {"density": {"bar": "met", "least_change_taken_as_resolved": "10%"}, "Young's modulus": {"bar": "missed, with an error in a change of 20%, against a bar of 13% and 44% for predicting no change", "least_change_taken_as_resolved": "22%"}, "refractive index": {"bar": "missed, with an error in a change of 11%, against a bar of 3.5% and 22% for predicting no change", "least_change_taken_as_resolved": "13%"}, "mean bond length": {"bar": "missed, with an error in a change of 2.7% among films, against a bar of 2% and 22% for predicting no change", "least_change_taken_as_resolved": "4%"}, "mean coordination number": {"bar": "missed, with an error in a change of 13% (15% among films), against a bar of 10% and 69% for predicting no change", "least_change_taken_as_resolved": "17%"}}, "failed": {"Tauc gap, between like materials": "an error in a change of 29%, against a bar of 9% and 24% for predicting no change"}}, "atoms_in_the_cell": {"Ge": 13, "Se": 73, "Te": 14}, "density_g_per_cm3": 4.372, "youngs_modulus_gpa": null, "mean_coordination": 2.28, "mean_bond_length_angstrom": 2.425, "formation_energy_ev_per_atom": -0.026, "static_dielectric_constant": 11.019, "refractive_index": 2.784, "tauc_gap_ev": null, "bulk_modulus_gpa": null, "shear_modulus_gpa": null, "electronic_dielectric_constant": 7.816, "hse06_gap_between_levels_at_gamma_ev": 1.444, "failures": [], "structure_from_the_learned_potential": {"cubic_cell_side_angstrom": 14.789, "positions_angstrom": {"Ge": [[14.699, 2.652, 12.288], [12.377, 0.884, 11.531], [2.573, 14.413, 3.791], [7.0, 3.357, 9.493], [4.0, 12.659, 10.095], [2.632, 2.79, 1.933], [11.545, 14.08, 8.479], [11.922, 12.21, 11.608], [1.813, 5.86, 0.107], [6.338, 8.636, 5.959], [5.323, 12.107, 14.157], [13.548, 9.194, 10.251], [5.813, 1.076, 2.258]], "Se": [[14.774, 5.818, 13.353], [4.461, 13.904, 2.448], [11.657, 9.458, 1.455], [6.466, 4.905, 11.213], [11.455, 6.299, 9.038], [12.634, 12.772, 2.234], [3.84, 5.106, 13.89], [0.938, 4.61, 11.503], [8.443, 8.062, 11.1], [10.148, 10.409, 14.59], [12.55, 10.015, 8.241], [2.029, 8.152, 0.706], [13.09, 4.553, 8.271], [3.332, 0.189, 5.988], [2.538, 12.005, 11.875], [2.17, 7.492, 9.543], [13.099, 8.131, 6.961], [3.571, 4.498, 9.074], [4.67, 10.661, 1.151], [10.327, 1.54, 6.269], [8.329, 10.791, 1.183], [14.636, 0.841, 10.754], [7.759, 1.085, 3.681], [6.245, 12.102, 10.617], [12.356, 0.186, 3.05], [13.477, 3.147, 4.74], [2.772, 8.566, 13.318], [1.382, 4.78, 2.168], [1.293, 6.406, 5.719], [9.619, 12.709, 8.107], [9.944, 6.985, 12.604], [1.931, 2.881, 9.409], [12.554, 14.698, 6.497], [2.87, 2.111, 14.438], [6.089, 10.598, 12.446], [9.711, 9.718, 10.094], [5.313, 1.023, 11.379], [11.968, 13.984, 13.177], [6.381, 1.163, 14.751], [1.124, 9.448, 10.341], [5.525, 9.073, 8.095], [8.852, 2.805, 2.455], [13.142, 10.348, 12.348], [7.162, 6.336, 3.5], [12.369, 2.98, 12.652], [3.205, 11.723, 8.039], [11.208, 5.958, 2.977], [6.371, 11.788, 4.296], [12.816, 6.96, 10.789], [9.601, 11.801, 11.265], [10.823, 1.139, 9.801], [14.042, 8.685, 3.443], [4.74, 7.303, 13.396], [7.452, 5.146, 14.703], [7.439, 1.205, 10.402], [13.154, 12.817, 9.673], [3.878, 0.22, 9.715], [12.293, 1.614, 1.187], [14.695, 9.305, 5.616], [1.385, 12.345, 3.817], [7.908, 10.196, 5.084], [1.103, 1.291, 2.968], [12.943, 7.942, 0.294], [5.265, 3.434, 7.845], [4.489, 8.737, 4.357], [7.994, 3.975, 12.852], [8.818, 4.225, 8.231], [3.449, 13.439, 13.482], [8.896, 7.174, 14.636], [4.718, 3.038, 3.022], [8.256, 3.037, 6.265], [7.404, 6.507, 5.832], [0.536, 1.754, 14.401]], "Te": [[0.433, 2.674, 7.134], [12.131, 5.466, 0.721], [2.287, 4.099, 5.645], [1.695, 13.681, 7.443], [4.63, 6.382, 3.372], [6.592, 13.701, 5.983], [9.812, 1.6, 0.463], [13.603, 6.164, 4.146], [11.643, 3.941, 6.219], [0.255, 12.489, 1.544], [3.132, 7.996, 7.235], [9.361, 13.647, 5.75], [6.457, 8.953, 0.425], [7.398, 13.519, 0.167]]}}, "structure_relaxed_by_dft": {"cubic_cell_side_angstrom": 14.777, "positions_angstrom": {"Ge": [[14.672, 2.608, 12.238], [12.504, 0.656, 11.368], [2.664, 14.375, 3.945], [6.906, 3.152, 9.582], [3.852, 12.424, 10.28], [2.606, 2.79, 1.906], [12.271, 13.875, 8.193], [11.887, 11.997, 11.36], [1.702, 5.911, 0.162], [6.062, 8.347, 6.177], [5.304, 12.025, 14.345], [13.384, 8.83, 10.318], [5.838, 1.158, 2.297]], "Se": [[14.639, 5.831, 13.414], [4.665, 13.911, 2.738], [11.923, 9.941, 1.096], [5.847, 4.451, 11.23], [11.106, 6.838, 8.448], [12.704, 12.78, 2.619], [3.758, 5.189, 13.978], [0.866, 4.678, 11.606], [7.773, 8.681, 10.191], [10.119, 10.774, 14.623], [12.915, 9.891, 8.24], [1.894, 8.163, 0.901], [14.156, 4.162, 8.154], [3.099, 0.022, 6.276], [2.415, 11.824, 12.088], [1.294, 7.29, 8.873], [12.605, 7.916, 6.926], [3.818, 4.559, 8.876], [4.812, 10.632, 1.469], [10.794, 2.151, 6.383], [8.45, 10.856, 1.484], [0.023, 0.78, 10.713], [7.729, 1.413, 3.756], [6.107, 11.966, 10.806], [12.485, 0.224, 3.363], [13.896, 3.219, 4.641], [2.849, 8.713, 13.602], [1.217, 4.691, 2.136], [1.402, 6.51, 5.589], [10.838, 12.308, 7.083], [9.165, 7.065, 11.224], [2.148, 2.993, 9.311], [13.63, 0.111, 6.638], [2.82, 2.046, 14.431], [6.115, 10.494, 12.679], [9.222, 10.264, 9.28], [5.251, 0.737, 11.468], [12.023, 13.73, 12.986], [6.39, 1.156, 0.008], [0.955, 8.677, 10.712], [4.873, 8.09, 8.171], [8.806, 3.002, 2.39], [12.628, 9.947, 12.283], [7.131, 6.282, 3.555], [12.311, 2.726, 12.527], [3.166, 11.434, 8.228], [11.029, 6.863, 3.765], [6.4, 11.762, 4.998], [12.644, 6.559, 10.23], [9.576, 12.028, 10.811], [11.027, 0.65, 9.536], [14.463, 8.887, 3.387], [4.768, 7.375, 13.648], [7.415, 5.553, 14.286], [7.338, 0.956, 10.417], [13.552, 12.52, 9.721], [3.737, 14.775, 9.847], [12.311, 1.594, 1.453], [14.716, 9.576, 5.606], [1.596, 12.25, 3.771], [7.736, 9.966, 5.761], [1.2, 1.285, 3.11], [12.289, 7.766, 0.308], [5.405, 3.23, 7.734], [4.495, 8.773, 4.358], [7.685, 3.894, 12.749], [8.932, 4.199, 8.902], [3.355, 13.274, 13.682], [8.958, 7.332, 13.519], [4.692, 3.127, 2.957], [8.831, 3.397, 6.673], [7.19, 6.274, 5.9], [0.48, 1.721, 14.37]], "Te": [[0.937, 2.717, 6.773], [10.423, 6.361, 1.31], [2.883, 4.512, 5.482], [1.42, 13.255, 7.431], [4.616, 6.467, 3.25], [6.96, 13.596, 6.678], [9.909, 1.552, 0.632], [13.545, 6.51, 3.653], [12.329, 4.308, 6.265], [0.257, 12.542, 1.646], [2.45, 8.566, 6.92], [9.492, 13.952, 5.67], [6.633, 9.039, 0.739], [7.347, 13.525, 0.328]]}}, "structure_as_vasp_had_left_it": {"cubic_cell_side_angstrom": 14.805, "positions_angstrom": {"Ge": [[14.795, 2.653, 12.293], [12.494, 0.833, 11.508], [2.627, 14.428, 3.906], [6.86, 3.297, 9.476], [3.909, 12.582, 10.247], [2.64, 2.767, 1.943], [11.759, 14.115, 8.356], [11.944, 12.134, 11.49], [1.804, 5.909, 0.171], [6.166, 8.613, 6.111], [5.412, 12.012, 14.278], [13.559, 9.065, 10.359], [5.859, 1.084, 2.274]], "Se": [[0.01, 5.874, 13.4], [4.542, 13.913, 2.58], [12.008, 9.746, 1.172], [5.814, 4.568, 11.167], [11.402, 6.778, 8.635], [12.72, 12.772, 2.404], [3.864, 5.126, 14.074], [1.01, 4.678, 11.616], [7.968, 8.37, 10.391], [10.336, 10.544, 14.509], [12.879, 9.98, 8.258], [2.015, 8.174, 0.87], [13.923, 4.107, 8.175], [3.201, 0.197, 6.182], [2.514, 11.89, 12.06], [1.6, 7.348, 9.127], [12.897, 7.89, 7.102], [3.7, 4.575, 8.757], [4.955, 10.563, 1.347], [10.52, 1.807, 6.385], [8.591, 10.853, 1.231], [14.769, 0.82, 10.763], [7.805, 1.299, 3.688], [6.174, 12.067, 10.72], [12.396, 0.177, 3.147], [13.61, 3.165, 4.66], [2.955, 8.631, 13.569], [1.293, 4.708, 2.153], [1.247, 6.392, 5.741], [9.884, 12.728, 7.844], [9.323, 6.734, 11.435], [2.055, 3.004, 9.24], [12.843, 0.069, 6.473], [2.918, 2.039, 14.495], [6.129, 10.529, 12.523], [9.499, 9.922, 9.603], [5.328, 0.844, 11.484], [11.984, 13.895, 13.083], [6.396, 1.113, 14.783], [1.118, 9.026, 10.678], [5.167, 8.728, 8.234], [8.82, 2.942, 2.31], [13.045, 10.242, 12.383], [7.121, 6.233, 3.726], [12.459, 2.892, 12.713], [3.104, 11.643, 8.175], [11.136, 6.708, 3.901], [6.301, 11.861, 4.518], [12.902, 6.781, 10.463], [9.622, 11.816, 11.072], [10.976, 1.097, 9.747], [14.535, 8.795, 3.528], [4.884, 7.31, 13.681], [7.434, 5.342, 14.385], [7.359, 1.119, 10.351], [13.287, 12.758, 9.623], [3.759, 0.135, 9.895], [12.306, 1.572, 1.258], [0.118, 9.496, 5.698], [1.517, 12.317, 3.866], [7.754, 10.231, 5.429], [1.144, 1.286, 3.069], [12.456, 7.58, 0.455], [5.35, 3.303, 7.626], [4.452, 8.752, 4.363], [7.545, 3.797, 12.717], [8.849, 4.306, 8.654], [3.466, 13.298, 13.685], [9.152, 7.003, 13.734], [4.711, 3.021, 3.062], [8.58, 3.362, 6.501], [7.232, 6.488, 6.056], [0.585, 1.711, 14.399]], "Te": [[0.664, 2.637, 6.82], [10.646, 6.065, 1.479], [2.589, 4.318, 5.46], [1.553, 13.54, 7.493], [4.602, 6.366, 3.421], [6.68, 13.848, 6.101], [9.878, 1.544, 0.478], [13.694, 6.344, 3.868], [12.008, 4.052, 6.385], [0.317, 12.517, 1.639], [2.71, 8.394, 7.039], [9.396, 13.857, 5.607], [6.762, 8.962, 0.582], [7.441, 13.514, 0.248]]}}, "notes_on_the_results": {"why_null": "Values of tauc_gap_ev that aren't known to be sound are left out. Values of youngs_modulus_gpa, bulk_modulus_gpa and shear_modulus_gpa that aren't known to be sound are left out."}, "run_times": ["melt and quench on a learned NEP in LAMMPS, and an anneal on PET-MAD-S 1.6, 6 runs (100 atoms): 1,219 to 1,499 s each on 4 vCPUs (AMD EPYC).", "r²SCAN+rVV10 relaxation in our DFT code, 6 runs (100 atoms): 170 to 702 s each on 8 vCPUs (Intel Xeon).", "r²SCAN optical spectrum and HSE06 levels in our DFT code, 6 runs (100 atoms): 130 to 352 s each on 16 vCPUs (AMD EPYC, Intel Xeon)."]}